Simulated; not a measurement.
{"property": "binding energies and charge levels of a defect pair", "host": "β-Ga₂O₃", "formula": "Ga2O3", "space_group": "C2/m", "defect": "Ge on a site of Ga next to Ti on a site of Ga", "symbol": "Ge_Ga–Ti_Ga", "method": "The defects' values and the gaps are calculated by DFT, and not measured. The main ones are the hybrid HSE06's, with PBE0's and r²SCAN's beside them where those were obtained. The program is the DFT code, a plane-wave PAW code, at 420 eV, with one mean-value k-point in each supercell. In every functional the cell is held at r²SCAN's lattice, and the host's sites and the distances between them are r²SCAN's. At each charge r²SCAN relaxed many starts in the small cell (sites, bonds made or broken, spins and random moves), and the best of those in the main cell. HSE06 then relaxed the best few at the charges that might be stable, with further starts where a carrier might settle on one atom. PBE0, whose gap is wider, relaxed HSE06's lowest states again. Charged cells have Kumagai and Oba's correction (Phys. Rev. B 89, 195205), by our own code, with the static permittivity. Band edges are the perfect crystal's in the same functional, a hybrid's from a coarse mesh plus r²SCAN's change to a fine one, and they aren't shifted to the measured gap. As a check of the size, r²SCAN's lowest structures were relaxed again in the large cell. There is no spin–orbit coupling, dispersion term or vibrational energy. Each run's spin is collinear and fixed. Open shells with no net spin were tried only on dangling bonds in a covalent crystal, or where some moments had turned over by themselves. Holes on separate anions were mostly tried only with parallel spins, so their net spin is undecided.", "known_error": "Against 60 measured levels of pairs, most of them in Si and none a deep one in an oxide, this method's HSE06 missed by 0.09 eV on average and by at most 0.42, so close levels or spins may be in the wrong order, and 14 of the 60 came out metastable or at or beyond a band's edge. Against 18 measured binding energies HSE06 missed by 0.21 eV on average and by at most 0.74, nearly always binding too strongly. Other functionals' values weren't checked against measurements. Levels in wide-gap oxides and nitrides are probably less sure, since they move with the share of exact exchange. The large cell moved about 95% of r²SCAN's levels and bindings by 0.09 eV or less, though it tends to move a layered host's further. Searching 61 defects again, with three times the random moves, found a lower state in HSE06 for 5 of them, by 0.2 to 0.5 eV, and at 7 of 183 stable charges.", "definitions": "The two parts are nearest neighbours of their kinds of site, and an interstitial lies beside its partner or on an atom beside it. A binding energy is the separate parts' energy less the pair's, so it's positive where they attract. At a fixed charge the parts share it in the cheapest way that their counted states allow, which may leave a hole (h⁺) or an electron (e⁻) to the crystal. At a given Fermi level each has its own stable charge, and electrons come and go at that level. A neutral defect is the lowest of its neutral state and its charged ones with their carriers given to the crystal, at the band's edge or self-trapped. Each charge has the lowest sites, shape and spin that were found for it, so a level may join states on unlike sites. Levels are thermodynamic. Stable charges, structures and unlabelled values are HSE06's. A level at or just beyond an edge is of a localised state, and may lie inside the real gap, above all where HSE06's is too narrow. Another functional's values are for the same charges, from its own valence band, and may lie outside its own gap. They're left out where no such state was obtained in it, or its lowest isn't counted. A state isn't counted if a carrier has over 30% of its weight spread on the far half of the atoms, so shallow, hydrogen-like levels are missing, and such a donor or acceptor shows as charged across the gap. Nor is one in which the host breaks down at an extreme charge, by joining its anions with more holes than the parts bring or by further atoms leaving their sites, though most that have a milder charge's shape do count, as do most pairs with v_O at +2. Such states weren't searched in full. A state's energy is its cell's less the perfect cell's, with its electrons exchanged at the valence band's top and no reservoir for its atoms. Its nearest atoms are in Å from its middle. An atom's moment is the spin in its share of the cell, which can be a neighbour's dangling bond's. A small v is a vacancy.", "band_gap_eV": {"HSE06": 4.18, "PBE0": 4.9, "r2SCAN": 3.03}, "binding_energies": {"at_fixed_charge": [{"reaction": "Ge_Ga(+1) + Ti_Ga(+1) → Ge_Ga–Ti_Ga(+2)", "binding_eV": {"HSE06": -0.3, "PBE0": -0.3, "r2SCAN": -0.3, "r2SCAN_in_the_large_cell": -0.3}}, {"reaction": "Ge_Ga(+1) + Ti_Ga(0) → Ge_Ga–Ti_Ga(+1)", "binding_eV": {"HSE06": 0.04, "PBE0": 0.04, "r2SCAN": 0.03, "r2SCAN_in_the_large_cell": 0.04}}], "by_fermi_level_in_HSE06": [{"fermi_level": "the host's own trapped hole's", "reaction": "Ge_Ga(+1) + Ti_Ga(+1) → Ge_Ga–Ti_Ga(+2)", "binding_eV": {"HSE06": -0.3}}, {"fermi_level": "mid-gap", "reaction": "Ge_Ga(+1) + Ti_Ga(+1) → Ge_Ga–Ti_Ga(+2)", "binding_eV": {"HSE06": -0.3}}, {"fermi_level": "the conduction band's bottom", "reaction": "Ge_Ga(+1) + Ti_Ga(0) → Ge_Ga–Ti_Ga(+1)", "binding_eV": {"HSE06": 0.04}}], "between_neutral_defects_in_HSE06": {"binding_eV": {"HSE06": 0.04}, "with_their_carriers_in_the_crystal": ["Ge_Ga–Ti_Ga(+1)", "Ge_Ga(+1)"]}, "further_apart_in_r2SCAN": {"charge": 2, "about": "Some pairings beyond nearest neighbours, on the nearest pair's kinds of site, each relaxed once at its spin, with no search. A negative energy means that it's bound more strongly.", "pairings": [{"sites_apart_Å": 4.47, "energy_above_the_nearest_pair_eV": {"r2SCAN": -0.04}}]}}, "stable_charges_in_HSE06": [2, 1], "charge_transition_levels": [{"transition": "(+2/+1)", "above_valence_band_eV": {"HSE06": 3.18, "PBE0": 3.56, "r2SCAN": 2.66, "r2SCAN_in_the_large_cell": 2.66}, "below_conduction_band_in_HSE06_eV": 1.01}], "parts_alone": {"Ge_Ga": {"stable_charges_in_HSE06": [1], "charge_transition_levels": []}, "Ti_Ga": {"stable_charges_in_HSE06": [1, 0], "charge_transition_levels": [{"transition": "(+1/0)", "above_valence_band_eV": {"HSE06": 3.52, "PBE0": 3.9, "r2SCAN": 2.99, "r2SCAN_in_the_large_cell": 2.99}, "below_conduction_band_in_HSE06_eV": 0.66}]}}, "states": [{"method": "HSE06", "charge": 2, "stable_for_fermi_levels_eV": [0.0, 3.18], "net_spin_μB": 0, "structure": "One Ge lies on a 4-fold site of Ga, with 4 O at 1.75 to 1.78 Å. One Ti lies on a 6-fold site of Ga, with 6 O at 1.83 to 2.19 Å. Those two atoms are 3.54 Å apart.", "energy_eV": {"HSE06": 763.942}, "of_which_Kumagai_Oba_correction_eV": 0.665, "nearest_atoms": ["Ge 0.75 0.77 -1.40", "Ti -0.75 -0.77 1.40", "O 0.29 0.77 -3.09", "O 1.68 2.24 -1.11", "O 1.69 -0.68 -1.11", "O -0.53 0.75 -0.16", "O -1.05 -2.21 2.50", "O -1.03 0.74 2.46", "O 1.16 -0.74 1.63", "O -2.61 -0.71 0.68", "O -0.58 -2.22 -0.08"], "next_state_found": {"method": "HSE06", "higher_by_eV": {"HSE06": 0.11}, "net_spin_μB": 0, "structure": "One Ge lies on a 4-fold site of Ga, with 4 O at 1.75 to 1.77 Å. One Ti lies on a 6-fold site of Ga, with 6 O at 1.85 to 2.10 Å. Those two atoms are 3.40 Å apart."}}, {"method": "HSE06", "charge": 1, "stable_for_fermi_levels_eV": [3.18, 4.18], "net_spin_μB": 1, "structure": "One Ge lies on a 4-fold site of Ga, with 4 O at 1.75 to 1.77 Å. One Ti lies on a 6-fold site of Ga, with 6 O at 1.95 to 2.13 Å. Those two atoms are 3.34 Å apart. Its largest moments, in μB, are 0.89 on Ti.", "energy_eV": {"HSE06": 767.12}, "of_which_Kumagai_Oba_correction_eV": 0.19, "nearest_atoms": ["Ge 0.04 0.78 1.48", "Ti -0.04 -0.78 -1.48", "O -0.40 0.82 -0.21", "O 0.99 2.23 1.76", "O 0.98 -0.70 1.73", "O -1.24 0.77 2.70", "O 1.88 -0.75 -1.12", "O -0.41 -2.34 -0.28", "O -1.97 -0.74 -2.14", "O 0.10 -2.34 -2.88", "O 0.10 0.83 -2.86"], "next_state_found": {"method": "HSE06", "higher_by_eV": {"HSE06": 0.05}, "net_spin_μB": 1, "structure": "One Ti lies on a 6-fold site of Ga, with 6 O at 1.94 to 2.13 Å. One Ge lies on a 4-fold site of Ga, with 4 O at 1.75 to 1.77 Å. Those two atoms are 3.34 Å apart. Its largest moments, in μB, are 0.89 on Ti."}}, {"method": "HSE06", "charge": 0, "stable_for_fermi_levels_eV": null, "net_spin_μB": 0, "structure": "One Ge lies on a 6-fold site of Ga, with 6 O at 1.96 to 2.51 Å. One Ti lies on a 6-fold site of Ga, with 6 O at 1.76 to 2.15 Å. Those two atoms are 3.24 Å apart.", "energy_eV": {"HSE06": 772.16}, "of_which_Kumagai_Oba_correction_eV": 0}], "search": {"charges_tried": [0, 1, 2, 3], "r2SCAN_relaxations_in_the_small_cell": 253, "r2SCAN_relaxations_in_the_main_cell": 22, "HSE06_relaxations": 11}, "host_crystal": {"lattice": "relaxed in r²SCAN", "primitive_cell_Å": ["0.0000 3.0389 0.0000", "-1.3883 0.0000 5.6397", "6.1273 -1.5195 0.0024"], "atoms_Å": ["Ga 0.7000 0.0000 1.6630", "Ga 4.0390 1.5195 3.9792", "Ga 3.9246 0.0000 1.0480", "Ga 0.8144 1.5195 4.5941", "O 1.1667 0.0000 3.4363", "O 3.5723 1.5195 2.2059", "O 2.0360 0.0000 0.3591", "O 2.7030 1.5195 5.2830", "O 5.0319 0.0000 4.2674", "O -0.2929 1.5195 1.3748"], "static_permittivity_in_r2SCAN_xx_yy_zz": [10.2, 10.4, 12.2], "supercells": {"small": {"atoms": 80, "nearest_image_Å": 9.5}, "main": {"atoms": 170, "nearest_image_Å": 12.6, "matrix": [[-2, -2, -1], [-4, 1, 0], [1, -1, -2]], "k_point": [0.23, -0.188, -0.083]}, "large": {"atoms": 340, "nearest_image_Å": 16.3}}}, "notes_on_the_results": {"notes_with_values_in_HSE06_unless_they_name_another_method": ["In HSE06 the host traps a hole by itself, 0.24 eV from the band's edge, so a further one that a defect holds no more than 0.05 eV deeper isn't counted."]}, "run_times": ["search of many r²SCAN relaxations, four at a time, in the small cell, 8 runs (80 atoms): 1,010 to 1,804 s each on 16 vCPUs (AMD EPYC, Intel Xeon).", "r²SCAN relaxation, in the main cell, 24 runs: 52 to 319 s each on 8 vCPUs (AMD EPYC).", "HSE06 band edges, in the primitive cell (10 atoms): 16 s on 32 vCPUs (AMD EPYC).", "r²SCAN band edges, in the primitive cell, 2 runs (10 atoms): 4 to 44 s each on 32 vCPUs (AMD EPYC).", "HSE06 relaxation, in the main cell, 12 runs: 7 to 17 s each on one H100.", "r²SCAN relaxation, in the large cell: 58 s on 32 vCPUs (AMD EPYC).", "r²SCAN relaxation, in the large cell, 2 runs: 7 to 9 s each on one H100.", "PBE0 relaxation, in the main cell, 3 runs: 6 to 13 s each on one H100.", "PBE0 band edges, in the primitive cell (10 atoms): 13 s on 32 vCPUs (AMD EPYC)."]}